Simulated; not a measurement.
{"formula": "CsScInCl6", "space_group": "P312", "property": "band gap", "method": {"name": "HSE06, without phonons or spin–orbit coupling", "program": "dft", "known_error": "We have no test on such magnets, and in our tests on 44 magnetic insulators of 3d metals HSE06 missed the measured gap by 0.7 eV on average."}, "notes": ["Whether the gap is direct is judged in the zone of the magnetic cell, which is twice as large as the crystal's primitive cell and folds its bands.", "HSE06 with spin–orbit coupling isn't set up here for magnets.", "Spin–orbit coupling, which is left out, may change this gap.", "The remaining notes are on the crystal's structure and ground state.", "r²SCAN+rVV10 can choose the wrong magnetic order, or give one to a crystal that really has none."], "structure": {"cell": {"a": 6.856, "c": 7.493}, "sites": [["Cs", "1a", 0, 0, 0], ["Sc", "1d", "1/3", "2/3", 0.5], ["In", "1f", "2/3", "1/3", 0.5], ["Cl", "6l", 0.0243, 0.384, 0.3059]], "relaxed_in": "r²SCAN+rVV10", "starting_structure": "a calculated one from the Alexandria database"}, "values": {"band_gap_eV": 0.96, "gap_type": "indirect", "least_direct_gap_eV": 1.09, "band_gap_with_spin_orbit_eV": null, "sizes_of_the_largest_moments_within_atomic_spheres_μB": {"In": 0.32}}, "ground_state": {"method": "r²SCAN+rVV10", "program": "dft", "energy_above_hull_meV_per_atom": 118, "band_gap_eV": 0.43, "magnetic_order": "antiferromagnetic"}, "run_times": {"this_property": ["HSE06 single point with band energies (18 atoms, 12 k-points, bands at 5 k-points, spin-polarised): 2.1 min on 16 vCPUs (Intel Xeon)."]}}